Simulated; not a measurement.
{"material": "monolayer WSi₂N₄ on PdBi₂", "family": "contacts to monolayer semiconductors", "design": {"channel": "WSi2N4", "contact": "PdBi2", "face": null}, "system": "monolayer WSi₂N₄ on PdBi₂", "channel": "WSi₂N₄", "contact": "PdBi₂", "contact_structure": "β", "contact_face": "(001)", "method": "One unstrained sheet on a slab of the contact, relaxed in r²SCAN+rVV10 by our DFT code, with 0.1 eV of Gaussian smearing, from a structure that the learned potential PET-MAD had chosen and relaxed. The free sheet's HSE06 band edges, with spin–orbit shifts from r²SCAN in VASP, are placed by the electrostatic potential at the sheet's innermost atoms. The values are the cells' weighted mean.", "check_against_measurements": {"summary": "Against published spectra of 18 monolayers on clean conductors (such as those of Bruix et al.), hole barriers were 0.20 eV off (root mean square, and 0.64 at worst), and the change from one channel to another 0.13 eV off, while three monolayer transistors' electron barriers (Xing et al. and Liu et al.) were 0.16 to 0.63 eV under the calculated ones. The change from one contact to another is much less sure: in those spectra it was 0.23 eV off, no better than predicting no change (0.20), and in devices, mostly of thicker flakes that were calculated as one sheet, it was 0.34 eV off against 0.42, a gain that rests on one laboratory's series, with only 5 of 14 large calculated changes measured at half their size or more. One more measured contact gave no result, as its relaxation didn't settle. A later comparison, with one spectrum each of MoSSe, WSSe, PtTe₂, phosphorene, arsenene and PbI₂ (such as that of Sakano et al.), was worse: their hole barriers were 0.38 eV off (0.73 for phosphorene), and a change of channel 0.41 eV, against 0.73 for predicting none. Beyond those, only the dichalcogenides of Mo and W, PtSe₂, InSe and GaSe were compared. The other properties, the metallic compounds and most of the other contacts weren't.", "properties": {"electron barrier": {"bar": "missed, with an error of 0.23 eV in a change of contact in spectra, against 0.20 for predicting no change, though it met the bar in devices and, over all the spectra, for a change of channel", "least_change_taken_as_resolved": "0.45 eV"}, "hole barrier": {"bar": "missed, with an error of 0.23 eV in a change of contact in spectra, against 0.20 for predicting no change, though it met the bar in devices and, over all the spectra, for a change of channel", "least_change_taken_as_resolved": "0.45 eV"}}, "failed": {"a barrier's change between two contacts, against spectra": "an error in a change of 0.23 eV, against a bar of 0.40 and 0.20 for predicting no change, though it beat that against devices"}}, "limits": "This is an ideal, clean and static contact to an undoped sheet, unlike a metal that is evaporated straight onto one. The free sheet's edges are moved rigidly, which leaves out the contact's screening of the gap and the mixing of their states. Barriers read from transistors can be far lower. Only pure Fe, Co and Ni have spin, and no charge density wave is looked for, though a contact's free top layer can relax into one. The sheet can shift one thin slab's work function by up to about 0.3 eV.", "definitions": "The electron barrier is the sheet's conduction edge less the Fermi level, and the hole barrier the Fermi level less its valence edge. The spacing is between the two facing planes of atoms. The work of separation parts the two without letting either relax.", "free_sheet": {"structure": "MoSi₂N₄ type (α₁)", "lattice_A": [2.892, 2.892], "ionisation_energy_eV": 5.548, "electron_affinity_eV": 2.854}, "values": {"electron_barrier_eV": 0.72, "hole_barrier_eV": 1.974, "work_function_of_slab_underside_eV": 3.849, "vacuum_level_change_on_adding_sheet_eV": -0.268, "rigid_work_of_separation_J_per_m2": 0.306, "spacing_between_outer_planes_A": 3.623}, "cells": [{"contact_thickness": "2 layers", "contact_strains": [0.0397, -0.0436], "area_A2": 101.39, "weight": 1, "values": {"electron_barrier_eV": 0.72, "hole_barrier_eV": 1.974, "work_function_of_slab_underside_eV": 3.849, "vacuum_level_change_on_adding_sheet_eV": -0.268, "rigid_work_of_separation_J_per_m2": 0.306, "spacing_between_outer_planes_A": 3.623}, "largest_force_eV_per_A": 0.006, "structure_from_learned_potential": {"cell_A": [[-8.676, -5.009, 0.0], [2.892, -10.018, 0.0], [0.0, 0.0, 34.633]], "symbols": ["W", "N", "Si", "N", "N", "Si", "N", "W", "N", "Si", "N", "N", "Si", "N", "W", "N", "Si", "N", "N", "Si", "N", "W", "N", "Si", "N", "N", "Si", "N", "W", "N", "Si", "N", "N", "Si", "N", "W", "N", "Si", "N", "N", "Si", "N", "W", "N", "Si", "N", "N", "Si", "N", "W", "N", "Si", "N", "N", "Si", "N", "W", "N", "Si", "N", "N", "Si", "N", "W", "N", "Si", "N", "N", "Si", "N", "W", "N", "Si", "N", "N", "Si", "N", "W", "N", "Si", "N", "N", "Si", "N", "W", "N", "Si", "N", "N", "Si", "N", "W", "N", "Si", "N", "N", "Si", "N", "Bi", "Bi", "Bi", "Bi", "Bi", "Bi", "Bi", "Bi", "Bi", "Pd", "Pd", "Pd", "Pd", "Pd", "Pd", "Pd", "Pd", "Pd", "Bi", "Bi", "Bi", "Bi", "Bi", "Bi", "Bi", "Bi", "Bi", "Bi", "Bi", "Bi", "Bi", "Bi", "Bi", "Bi", "Bi", "Bi", "Pd", "Pd", "Pd", "Pd", "Pd", "Pd", "Pd", "Pd", "Pd", "Bi", "Bi", "Bi", "Bi", "Bi", "Bi", "Bi", "Bi", "Bi"], "positions_A": [[-8.414, -22.474, 24.129], [-8.415, -20.805, 25.398], [-8.415, -20.807, 27.124], [-6.969, -21.641, 27.632], [-8.414, -20.804, 22.856], [-8.411, -20.805, 21.139], [-6.967, -21.639, 20.619], [-9.86, -19.97, 24.129], [-9.86, -18.3, 25.398], [-9.861, -18.302, 27.124], [-8.415, -19.137, 27.632], [-9.86, -18.3, 22.856], [-9.857, -18.301, 21.139], [-8.413, -19.135, 20.621], [-11.306, -17.466, 24.129], [-11.306, -15.796, 25.398], [-11.307, -15.798, 27.125], [-9.86, -16.632, 27.632], [-11.306, -15.796, 22.858], [-11.304, -15.796, 21.142], [-9.86, -16.631, 20.623], [-6.968, -19.969, 24.128], [-6.969, -18.3, 25.397], [-6.969, -18.302, 27.123], [-5.523, -19.137, 27.631], [-6.968, -18.3, 22.854], [-6.967, -18.3, 21.137], [-5.52, -19.134, 20.622], [-8.414, -17.465, 24.127], [-8.415, -15.796, 25.397], [-8.415, -15.798, 27.124], [-6.969, -16.632, 27.631], [-8.414, -15.795, 22.854], [-8.412, -15.795, 21.136], [-6.967, -16.63, 20.621], [-9.86, -14.961, 24.128], [-9.86, -13.291, 25.397], [-9.861, -13.294, 27.124], [-8.415, -14.128, 27.631], [-9.86, -13.291, 22.854], [-9.858, -13.291, 21.137], [-8.413, -14.126, 20.62], [-4.076, -19.97, 24.127], [-4.078, -18.3, 25.397], [-4.078, -18.303, 27.124], [-2.631, -19.137, 27.632], [-4.076, -18.3, 22.855], [-4.075, -18.3, 21.137], [-2.628, -19.134, 20.625], [-5.522, -17.465, 24.127], [-5.524, -15.796, 25.397], [-5.524, -15.798, 27.124], [-4.077, -16.632, 27.632], [-5.522, -15.795, 22.855], [-5.522, -15.795, 21.137], [-4.075, -16.629, 20.624], [-6.968, -14.961, 24.127], [-6.97, -13.291, 25.397], [-6.969, -13.294, 27.123], [-5.523, -14.128, 27.632], [-6.968, -13.291, 22.855], [-6.968, -13.291, 21.138], [-5.52, -14.124, 20.624], [-8.414, -12.456, 24.127], [-8.415, -10.787, 25.397], [-8.415, -10.789, 27.123], [-6.969, -11.624, 27.632], [-8.414, -10.786, 22.854], [-8.413, -10.787, 21.136], [-6.966, -11.62, 20.623], [-2.631, -17.466, 24.13], [-2.632, -15.796, 25.398], [-2.632, -15.798, 27.125], [-1.185, -16.632, 27.633], [-2.631, -15.796, 22.858], [-2.63, -15.796, 21.142], [-1.184, -16.632, 20.629], [-4.077, -14.961, 24.129], [-4.077, -13.292, 25.398], [-4.077, -13.294, 27.125], [-2.631, -14.128, 27.632], [-4.076, -13.292, 22.857], [-4.074, -13.291, 21.14], [-2.628, -14.128, 20.626], [-5.522, -12.456, 24.128], [-5.524, -10.787, 25.398], [-5.524, -10.789, 27.125], [-4.077, -11.623, 27.632], [-5.522, -10.787, 22.856], [-5.52, -10.787, 21.138], [-4.073, -11.622, 20.625], [-4.077, -9.953, 24.13], [-4.077, -8.283, 25.399], [-4.077, -8.285, 27.126], [-2.631, -9.119, 27.633], [-4.077, -8.283, 22.86], [-4.076, -8.284, 21.146], [-2.631, -9.118, 20.627], [0.021, -0.004, 17.232], [-2.872, -1.65, 17.239], [-0.952, -4.439, 17.239], [0.978, -7.234, 17.242], [-5.769, -3.326, 17.234], [-3.83, -6.101, 17.23], [-1.893, -8.888, 17.228], [-6.73, -7.79, 17.224], [-4.81, -10.569, 17.222], [0.553, -9.465, 15.486], [-2.346, -11.127, 15.498], [-3.325, -3.878, 15.493], [-1.385, -6.67, 15.487], [-5.276, -12.807, 15.5], [-6.217, -5.565, 15.501], [-4.265, -8.347, 15.502], [-0.442, -2.233, 15.491], [-7.214, -10.025, 15.5], [0.031, -0.001, 13.709], [-2.864, -1.658, 13.701], [-0.944, -4.443, 13.699], [0.988, -7.231, 13.704], [-5.762, -3.327, 13.724], [-3.828, -6.108, 13.723], [-1.894, -8.895, 13.713], [-6.719, -7.792, 13.724], [-4.796, -10.568, 13.729], [-6.266, -5.565, 10.528], [-0.482, -2.226, 10.528], [1.446, -5.009, 10.528], [-5.302, -12.8, 10.528], [-3.374, -3.896, 10.528], [-1.446, -6.678, 10.528], [0.482, -9.461, 10.528], [-4.338, -8.348, 10.528], [-2.41, -11.131, 10.528], [0.0, 0.0, 8.749], [-2.892, -1.67, 8.749], [-0.964, -4.452, 8.749], [0.964, -7.235, 8.749], [-5.784, -3.339, 8.749], [-3.856, -6.122, 8.749], [-1.928, -8.905, 8.749], [-6.748, -7.792, 8.749], [-4.82, -10.574, 8.749], [-6.266, -5.565, 7.0], [-0.482, -2.226, 7.0], [1.446, -5.009, 7.0], [-5.302, -12.8, 7.0], [-3.374, -3.896, 7.0], [-1.446, -6.678, 7.0], [0.482, -9.461, 7.0], [-4.338, -8.348, 7.0], [-2.41, -11.131, 7.0]]}, "structure_after_dft": {"cell_A": [[-8.676, -5.009, 0.0], [2.892, -10.018, 0.0], [0.0, 0.0, 34.633]], "symbols": ["W", "N", "Si", "N", "N", "Si", "N", "W", "N", "Si", "N", "N", "Si", "N", "W", "N", "Si", "N", "N", "Si", "N", "W", "N", "Si", "N", "N", "Si", "N", "W", "N", "Si", "N", "N", "Si", "N", "W", "N", "Si", "N", "N", "Si", "N", "W", "N", "Si", "N", "N", "Si", "N", "W", "N", "Si", "N", "N", "Si", "N", "W", "N", "Si", "N", "N", "Si", "N", "W", "N", "Si", "N", "N", "Si", "N", "W", "N", "Si", "N", "N", "Si", "N", "W", "N", "Si", "N", "N", "Si", "N", "W", "N", "Si", "N", "N", "Si", "N", "W", "N", "Si", "N", "N", "Si", "N", "Bi", "Bi", "Bi", "Bi", "Bi", "Bi", "Bi", "Bi", "Bi", "Pd", "Pd", "Pd", "Pd", "Pd", "Pd", "Pd", "Pd", "Pd", "Bi", "Bi", "Bi", "Bi", "Bi", "Bi", "Bi", "Bi", "Bi", "Bi", "Bi", "Bi", "Bi", "Bi", "Bi", "Bi", "Bi", "Bi", "Pd", "Pd", "Pd", "Pd", "Pd", "Pd", "Pd", "Pd", "Pd", "Bi", "Bi", "Bi", "Bi", "Bi", "Bi", "Bi", "Bi", "Bi"], "positions_A": [[-8.43, -22.489, 24.169], [-8.429, -20.819, 25.42], [-8.43, -20.819, 27.154], [-6.984, -21.654, 27.647], [-8.43, -20.819, 22.918], [-8.429, -20.819, 21.184], [-6.984, -21.654, 20.69], [-9.876, -19.984, 24.169], [-9.875, -18.315, 25.42], [-9.876, -18.315, 27.154], [-8.43, -19.15, 27.648], [-9.876, -18.315, 22.918], [-9.876, -18.315, 21.184], [-8.431, -19.15, 20.691], [-11.321, -17.48, 24.17], [-11.321, -15.81, 25.42], [-11.321, -15.81, 27.154], [-9.875, -16.645, 27.648], [-11.322, -15.811, 22.919], [-11.322, -15.811, 21.186], [-9.877, -16.646, 20.693], [-6.984, -19.984, 24.168], [-6.984, -18.315, 25.419], [-6.984, -18.315, 27.154], [-5.538, -19.15, 27.647], [-6.984, -18.315, 22.917], [-6.984, -18.315, 21.183], [-5.538, -19.15, 20.693], [-8.43, -17.48, 24.168], [-8.43, -15.81, 25.419], [-8.43, -15.81, 27.154], [-6.984, -16.645, 27.647], [-8.43, -15.81, 22.917], [-8.43, -15.81, 21.183], [-6.984, -16.645, 20.692], [-9.876, -14.976, 24.168], [-9.875, -13.306, 25.42], [-9.876, -13.306, 27.154], [-8.43, -14.141, 27.647], [-9.876, -13.306, 22.917], [-9.876, -13.306, 21.183], [-8.43, -14.141, 20.69], [-4.092, -19.984, 24.169], [-4.092, -18.315, 25.42], [-4.092, -18.315, 27.154], [-2.646, -19.15, 27.648], [-4.092, -18.315, 22.918], [-4.092, -18.315, 21.184], [-2.646, -19.15, 20.693], [-5.538, -17.48, 24.169], [-5.538, -15.81, 25.42], [-5.538, -15.81, 27.154], [-4.092, -16.645, 27.648], [-5.538, -15.81, 22.918], [-5.538, -15.811, 21.185], [-4.092, -16.645, 20.694], [-6.984, -14.976, 24.169], [-6.984, -13.306, 25.42], [-6.984, -13.306, 27.154], [-5.538, -14.141, 27.648], [-6.984, -13.306, 22.918], [-6.984, -13.306, 21.184], [-5.538, -14.14, 20.694], [-8.43, -12.471, 24.169], [-8.43, -10.802, 25.42], [-8.43, -10.802, 27.154], [-6.984, -11.636, 27.648], [-8.43, -10.802, 22.918], [-8.43, -10.802, 21.184], [-6.984, -11.636, 20.694], [-2.646, -17.48, 24.17], [-2.646, -15.81, 25.42], [-2.646, -15.81, 27.154], [-1.2, -16.645, 27.648], [-2.646, -15.811, 22.92], [-2.647, -15.811, 21.187], [-1.201, -16.646, 20.696], [-4.092, -14.976, 24.17], [-4.092, -13.306, 25.42], [-4.092, -13.306, 27.154], [-2.646, -14.141, 27.648], [-4.092, -13.306, 22.919], [-4.092, -13.306, 21.186], [-2.646, -14.142, 20.695], [-5.538, -12.471, 24.169], [-5.538, -10.802, 25.42], [-5.538, -10.802, 27.154], [-4.092, -11.636, 27.648], [-5.538, -10.802, 22.918], [-5.538, -10.802, 21.185], [-4.092, -11.637, 20.694], [-4.092, -9.967, 24.17], [-4.092, -8.297, 25.42], [-4.092, -8.297, 27.154], [-2.646, -9.132, 27.648], [-4.092, -8.298, 22.919], [-4.093, -8.298, 21.186], [-2.647, -9.133, 20.695], [0.02, 0.002, 17.071], [-2.865, -1.672, 17.07], [-0.943, -4.457, 17.074], [0.982, -7.236, 17.072], [-5.757, -3.343, 17.069], [-3.828, -6.126, 17.07], [-1.899, -8.905, 17.071], [-6.726, -7.79, 17.069], [-4.797, -10.577, 17.066], [0.499, -9.461, 15.288], [-2.39, -11.13, 15.293], [-3.348, -3.897, 15.29], [-1.424, -6.679, 15.286], [-5.282, -12.802, 15.292], [-6.253, -5.565, 15.293], [-4.316, -8.351, 15.292], [-0.463, -2.229, 15.294], [-7.214, -10.017, 15.294], [0.016, -0.001, 13.539], [-2.873, -1.671, 13.538], [-0.944, -4.452, 13.535], [0.982, -7.234, 13.537], [-5.764, -3.34, 13.542], [-3.836, -6.123, 13.541], [-1.907, -8.905, 13.536], [-6.729, -7.792, 13.542], [-4.801, -10.576, 13.542], [-6.266, -5.565, 10.564], [-0.482, -2.226, 10.564], [1.446, -5.009, 10.564], [-5.302, -12.8, 10.564], [-3.374, -3.896, 10.564], [-1.446, -6.678, 10.564], [0.482, -9.461, 10.564], [-4.338, -8.348, 10.564], [-2.41, -11.131, 10.564], [0.0, 0.0, 8.81], [-2.892, -1.67, 8.81], [-0.964, -4.452, 8.81], [0.964, -7.235, 8.81], [-5.784, -3.339, 8.81], [-3.856, -6.122, 8.81], [-1.928, -8.905, 8.81], [-6.748, -7.792, 8.81], [-4.82, -10.574, 8.81], [-6.266, -5.565, 7.032], [-0.482, -2.226, 7.032], [1.446, -5.009, 7.032], [-5.302, -12.8, 7.032], [-3.374, -3.896, 7.032], [-1.446, -6.678, 7.032], [0.482, -9.461, 7.032], [-4.338, -8.348, 7.032], [-2.41, -11.131, 7.032]]}}], "run_times": ["starting structure from the learned potential PET-MAD (152 atoms): 55 s on 16 vCPUs (AMD EPYC).", "r²SCAN+rVV10 relaxation in our DFT code (152 atoms): 1,259 s on 60 vCPUs (AMD EPYC).", "r²SCAN+rVV10 single point in our DFT code (152 atoms): 490 s on 60 vCPUs (AMD EPYC).", "r²SCAN+rVV10 single points on the whole and its two parts in our DFT code (152 atoms): 306 s on 60 vCPUs (AMD EPYC)."]}